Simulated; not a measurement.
{"formula": "SnP", "space_group": "I4mm", "property": "electron–phonon coupling and superconductivity", "method": {"name": "Harmonic phonons and their coupling to the electrons by linear response in r²SCAN, without spin–orbit coupling, and then the isotropic Eliashberg equations, with an assumed μ* of 0.13, the conventional value (arXiv:cond-mat/9604124), which we take at the phonons' root mean square energy", "program": "dft", "known_error": "In our tests on 39 superconductors it gave 0.3 to 5.5 times the measured transition temperature, and typically 1.3 times, on 20 its λ was typically 1.5 times the value inferred from experiment, and a few metals that hardly superconduct, or don't, got transitions of up to 12 K."}, "notes": ["The mesh of phonons stands for a supercell 12 Å wide. The electrons' smearing of 0.4 eV, with which the phonons were calculated, can hide a weak charge-density wave. For the sums over the Fermi surface, the phonons and their coupling were interpolated onto a much denser mesh.", "A transition temperature of zero means that none was found down to 0.1 K.", "Our own script gets the gap at 0 K, which is Δ and not 2Δ, from the isotropic transition by Mitrović's fit, the coherence length from that gap, and the penetration depth from λ and the plasma energy, as means over directions for a crystal without defects.", "The remaining notes are on the crystal's structure and ground state.", "The measured crystal that matches it was made under high pressure, and may be only metastable at normal pressure.", "A real form can lie above another if it is made at high pressure or temperature. DFT can also misrank two forms, as r²SCAN puts rutile above anatase, and hcp Co above bcc."], "caution": "Some of these results are doubtful; see the notes after them.", "structure": {"cell": {"a": 3.835, "c": 6.093}, "sites": [["Sn", "2a", 0, 0, 0], ["P", "2a", 0, 0, 0.4282]], "relaxed_in": "r²SCAN", "starting_structure": "a measured one from the Crystallography Open Database"}, "values": {"electron_phonon_coupling_lambda": 0.37, "lambda_by_the_element_that_moves": {"Sn": 0.16, "P": 0.21}, "three_lowest_branches_share_of_lambda_percent": 42, "most_strongly_coupled_share_of_the_zone_that_gives_half_of_lambda_percent": 37, "superconducting_temperature_K": 0.16, "superconducting_temperature_at_other_mu_star_K": {"0.10": 0.46, "0.16": 0}, "superconducting_temperature_anisotropic_K": 0.24, "superconducting_temperature_by_mcmillans_formula_K": 0.2, "superconducting_temperature_by_allen_and_dynes_formula_K": 0.2, "superconducting_gap_meV": 0.024, "london_penetration_depth_nm": 31, "coherence_length_nm": 8700, "sommerfeld_coefficient_with_phonon_enhancement_mJ_per_K2_per_mol_of_formula_units": 1.6, "states_of_both_spins_at_fermi_level_per_eV_per_atom": 0.24, "plasma_energy_eV": 7.4, "root_mean_square_fermi_speed_1e6_m_per_s": 1.39, "coupling_weighted_logarithmic_mean_phonon_energy_meV": 18, "coupling_weighted_root_mean_square_phonon_energy_meV": 23, "lambda_times_mean_square_phonon_energy_meV2": 190, "phonon_energy_below_which_half_of_lambda_lies_meV": 24, "highest_phonon_energy_meV": 36}, "measured": ["Measured on SnP (Fm-3m): superconducting temperature 2.8 K."], "ground_state": {"method": "r²SCAN", "program": "dft", "energy_above_hull_meV_per_atom": 41, "magnetic_order": "none"}, "notes_on_the_results": {"notes": ["The anisotropic transition temperature is from equations that let the gap vary over the Fermi surface, and follow the density of states away from the Fermi level. At a quarter of that temperature, the middle 90% of the states at the Fermi level have gaps of 0.013 to 0.043 meV, a spread of 92% of their mean. With a transition under 1 K, that spread is unsure, and isn't among the values.", "With an eighth of the points on the mesh for the Fermi surface, λ comes out within 1%, and the transition within 0.1 K. The full mesh's density of states is within 3% of the converged one. The phonons' own mesh wasn't refined. The phonons were calculated directly at none of the wavevectors that would double the primitive cell, so an instability there could be missed.", "The remaining notes are on the crystal's structure and ground state.", "The crystal lies 41 meV per atom above another structure of this formula, one from our own calculations in space group P-3."]}, "run_times": {"this_property": ["r²SCAN single point (2 atoms, 200 k-points): 6 s on 4 vCPUs (Intel Xeon).", "r²SCAN relaxation, 2 runs (2 atoms, 6 steps): 13 s (2,000 k-points) and 27 s (17×17×17 k-mesh) on 4 vCPUs.", "r²SCAN DFPT electron–phonon coupling with its ground state, Boltzmann resistivity and Eliashberg equations (2 atoms, 9×9×9 k-mesh, 3×3×3 q-mesh, 26×26×26 fine k- and q-mesh): 5.2 min on 16 vCPUs (AMD EPYC).", "Together these used 87 vCPU-minutes."]}}